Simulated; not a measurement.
{"formula": "MnF2", "space_group": "P4_2/mnm", "property": "the elastic constants, and the bulk, shear and Young's moduli", "method": {"name": "small strains, starting from the crystal as relaxed in OFR2", "program": "VASP 6.6.1", "run_in": "OFR2", "as_run": ["VASP strained the relaxed crystal, in OFR2."], "in_general": "The cell is strained slightly along each independent direction, its atoms are relaxed, and the elastic constants are read from the stresses, in the ground state's own method and magnetic order. The moduli are Hill's means for a dense polycrystal at 0 K. They say how a perfect crystal gives at first, and nothing of when it yields or breaks. Our DFT code, VASP or ABINIT gives the forces and stresses, and our own scripts fit the constants to them. Outside our DFT code they also relax the atoms, and they correct VASP's stress for its cutoff."}, "notes": ["VASP strained the relaxed crystal, in OFR2."], "caution": "Some of these results are doubtful; see the notes after them.", "values": {"bulk_modulus_in_GPa": 97, "shear_modulus_in_GPa": 26, "Young's_modulus_in_GPa": 72}, "structure": {"cell": {"a": 4.838, "c": 3.281}, "sites": [["Mn", "2a", 0, 0, 0], ["F", "4f", 0.3037, 0.3037, 0]], "relaxed_in": "OFR2", "starting_structure": "a measured one from the Crystallography Open Database"}, "notes_on_the_results": {"notes": ["Elastic constants in GPa (atoms relaxed under strains of about 1%, x along a and y in the plane of a and b): C₁₁ = 106, C₁₂ = 90.1, C₁₃ = 81.5, C₃₃ = 162, C₄₄ = 25.4, C₆₆ = 69.2.", "A polycrystal, by Hill's mean: bulk modulus 96.6 GPa, shear modulus 26.0 GPa, Young's modulus 71.7 GPa, Poisson's ratio 0.38. The crystal is so anisotropic that the mean is only a rough guide, since Reuss's and Voigt's bounds put the shear modulus between 20.0 and 32.1 GPa."]}, "run_times": {"this_calculation": ["The learned potential PET-OMat, finite-difference Hessian to precondition DFT's relaxation, 5 runs (6 atoms): 9 to 11 s each on 4 vCPUs (Intel Xeon), summing to 49 s.", "VASP, OFR2 relaxation in a fixed cell for the elastic constants, 5 runs (6 atoms, 216 k-points, spin-polarised, 3 steps): 2.8 to 5.7 min each on 16 vCPUs, summing to 19 min.", "Together these used 5.1 vCPU-hours."]}}